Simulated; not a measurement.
{"subject": "Diffusion of one Cu adatom on one layer of pseudomorphic Ir on Rh(111)", "series": ["Adatoms on one layer of pseudomorphic Ir on Rh(111), in which the adatom changes", "Cu adatoms on Rh(111), with a pseudomorphic cap beneath them, in which the cap changes"], "substrate": "The cell has Ir₁₆Rh₄₈ and one adatom, in 10.69 × 10.69 Å at 60°, and is 22.1 Å high. It was cut from the fcc crystal (a = 3.780 Å in PBEsol), with close-packed rows along x, and its lowest 32 atoms are held. The added element's arrangement is a chosen model, begun on the sites that continue the metal's own stacking, and wasn't compared with others, such as mixed, clustered or misfitted ones. The clean slab was relaxed in each semilocal method, also from one random shake, which found nothing lower by over 0.02 eV. No other reconstruction was tried, whatever the real face does.", "method": {"PBEsol": "Plane-wave PAW in the DFT code, with a cutoff of 420 eV (the middle of a smooth one), 3 × 3 k-points centred on Γ, Gaussian smearing of 0.15 eV extrapolated to zero, and a dipole correction. Sites and saddles were run without spin, unless a test of each found a lower magnetic state. Each site and saddle is converged to 0.03 eV/Å on DFT's own forces, and each saddle's DFT curvature along its path is negative or nearly zero, unless a doubt says otherwise. Forces had an SCF tolerance of 1e-6 eV an atom, which is looser than the default. Each energy had the default, and the program's search for lower electronic states. In a magnetic slab that search keeps the order of the slab's moments.", "r²SCAN+rVV10": "Converged in the same way at its own lattice constant (+0.2%), with a cutoff of 570 eV. Its points began at PBEsol's, and it had no search of its own for other sites or paths.", "RPBE": "Converged in the same way at its own lattice constant (+1.9%), with a cutoff of 420 eV. Its points began at PBEsol's, and it had no search of its own for other sites or paths.", "search": "The learned potential PET-MAD-S v1.6.0 and then PET-OMAD-S v1.0.0, corrected to this case's 12 PBEsol points, proposed the structures. From 6 unlike places it found 2 sites and traced 1 path between sites, and 4 exchanges with one surface atom, of which DFT followed the lowest if it came within about 0.6 eV of the hops. Every energy here is DFT's, but which sites a saddle joins, and the stability of each point in other directions, rest on that corrected potential. An exchange that DFT didn't follow can still end far below the adatom's lowest site.", "left_out": "The energies have no zero-point or thermal part, and no spin–orbit coupling. The cell is neutral, and the surface has no defects but those named."}, "known_errors": ["No measurement on a strained, capped, alloyed or partly covered metal was compared. Against 87 measured barriers on flat faces, mostly of metals, r²SCAN+rVV10's median error is 26% (0.08 eV), more often too high than too low, which misses our mark of 20%. Between cases that share an adatom or a substrate and differ by over 0.1 eV, it has the right order in 169 of 186 pairs, with a mean error of 47% of the mean difference. The measurements have errors too, and those of different laboratories sometimes differ severalfold. On the 67 that all three have, the median errors are 25% in r²SCAN+rVV10, 26% in PBEsol and 19% in RPBE.", "Against 26 measured adsorption energies of metal atoms, nearly all on metals, r²SCAN+rVV10's median error is 26% (0.53 eV; always guessing the measured median gives 15%), and it binds too strongly in 21. That misses our mark of 10%.", "A harder search from other starts, begun on another potential, was made for 24 random cases of this sort. It changed none of 31 barriers by over 0.03 eV, and 2 more had a value in only one of the searches. Rearranged structures are only met by chance, and it met one over 0.1 eV below the usual search's lowest in 1 of those cases. In one its lowest site was 1.6 eV (20%) higher.", "In 15 random cases on flat metals, two more layers with a finer k-mesh and more vacuum changed barriers by a mean of 0.01 eV (2% of their mean size) and at most 0.03 eV, and adsorption energies by a mean of 0.04 eV (1% or less of their mean size) and at most 0.14 eV. In 1 case the larger cell gave no barrier. In one more the two cells' lowest sites were unlike structures, 2.8 eV apart.", "In 11 random cases on flat metals, a wider cell changed barriers by a mean of 0.01 eV (3% of their mean size) and at most 0.07 eV, and adsorption energies by a mean of 0.04 eV (1% of their mean size) and at most 0.11 eV. In one more the two cells' lowest sites were unlike structures, 1.1 eV apart."], "meanings": "An adsorption energy is from the clean slab and the free atom, and is negative where the atom binds. A barrier for hopping is the highest saddle on the lowest route that was found from the adatom's lowest site to a copy of it, less that site's energy. A structure counts as rearranged, and not as a site, if an atom of the slab has left its place, or if the adatom lies over 2 Å below where it would touch the slab from above (by covalent radii).", "doubts": ["Some of these results are doubtful; see the notes after them."], "energies_eV": {"barrier for hopping, in the easiest direction": {"PBEsol": 0.154, "r²SCAN+rVV10": 0.159, "RPBE": 0.132}, "adsorption energy": {"PBEsol": -3.542, "r²SCAN+rVV10": -3.646, "RPBE": -2.76}}, "agreement_between_methods": ["The barrier for hopping spans 0.027 eV among these 3 methods, or 18% of their mean size.", "The adsorption energy spans 0.886 eV among these 3 methods, or 27% of their mean size.", "They agree on the sign of each energy that more than one of them gives."], "rates_per_second": {"about": "At 25, 100, 250 and 400 °C, for crossing one copy of that saddle from the site that its barrier counts from, by transition-state theory with no tunnelling or recrossing. Every method takes PBEsol's prefactors, which treat the adatom alone, on a held slab, as a quantum harmonic oscillator. The prefactors haven't been checked against measurements, and an error of 0.1 eV in a barrier changes a rate 49-fold at 25 °C and 5.6-fold at 400 °C.", "hopping, in the easiest direction": {"prefactor": "2.2e12, 2.2e12, 2.2e12, 2.2e12 (from vibrations of 2.9, 2.9 and 6.3 THz at the site, and 3.8 and 6.4 THz across the saddle)", "note": "The barrier is under 3 kT from 250 °C in RPBE, and from 400 °C in PBEsol and r²SCAN+rVV10. The motion is then no longer by separate hops, and the rate is only a scale.", "PBEsol": "5.5e9, 1.8e10, 7.2e10, 1.5e11", "r²SCAN+rVV10": "4.5e9, 1.6e10, 6.4e10, 1.4e11", "RPBE": "1.3e10, 3.6e10, 1.2e11, 2.3e11", "fastest_over_slowest": "2.9, 2.3, 1.8, 1.6"}}, "routes_in_PBEsol": {"barrier for hopping, in the easiest direction": "Routes of this height span the whole plane. On the corrected potential one of them has 2 moves, of 1.5 and 1.5 Å, and advances by (-2.7, 0.0) Å."}, "sites_and_saddles_in_PBEsol": {"lowest site": {"place": "an fcc hollow (above no atom of the second layer)", "nearest_neighbours_A": "3 Ir at 2.48", "height_over_the_clean_slab's_outermost_atom_A": 1.94, "most_displaced_atom_of_the_slab": "Ir, by 0.05 Å", "adatom's_Bader_charge_e": 0.28, "adatom's_Hirshfeld_moment_muB": 0.0, "change_in_the_work_function_eV": -0.6, "atoms_around_the_adatom_A": "Cu 0.00 0.00 0.00; Ir 1.37 -0.79 -1.91; Ir -1.37 -0.79 -1.91; Ir 0.00 1.58 -1.91; Ir 0.00 -3.10 -1.93; Ir 2.68 1.55 -1.93; Ir -2.68 1.55 -1.93"}, "saddle of the hop": {"energy_over_the_lowest_site_eV": 0.154, "place": "a bridge", "nearest_neighbours_A": "2 Ir at 2.41", "height_over_the_clean_slab's_outermost_atom_A": 1.97, "most_displaced_atom_of_the_slab": "Ir, by 0.06 Å", "adatom's_Bader_charge_e": 0.29, "adatom's_Hirshfeld_moment_muB": 0.0, "change_in_the_work_function_eV": -0.61, "adatom's_rough_share_of_the_motion_along_the_path": 0.99, "atoms_around_the_adatom_A": "Cu 0.00 0.00 0.00; Ir 0.72 1.20 -1.97; Ir -0.68 -1.22 -1.97; Ir -1.98 1.15 -1.93; Ir 2.02 -1.17 -1.94; Ir -3.34 -1.17 -1.97; Ir -0.65 3.48 -1.97; Ir 0.69 -3.49 -1.97; Ir 3.37 1.15 -1.97; Rh -0.65 0.38 -4.12"}, "other site 1": {"energy_over_the_lowest_site_eV": 0.022, "place": "an hcp hollow (above an atom of the second layer)", "nearest_neighbours_A": "3 Ir at 2.48", "height_over_the_clean_slab's_outermost_atom_A": 1.93, "most_displaced_atom_of_the_slab": "Ir, by 0.05 Å", "adatom's_Bader_charge_e": 0.28, "adatom's_Hirshfeld_moment_muB": 0.0, "change_in_the_work_function_eV": -0.59, "atoms_around_the_adatom_A": "Cu 0.00 0.00 0.00; Ir 0.00 -1.59 -1.91; Ir -1.37 0.79 -1.91; Ir 1.38 0.79 -1.91; Ir -2.68 -1.55 -1.93; Ir 0.00 3.10 -1.93; Ir 2.68 -1.55 -1.93; Rh 0.00 0.00 -4.08"}}, "clean_surface": {"work_function_eV": {"PBEsol": 5.62, "r²SCAN+rVV10": 5.64, "RPBE": 5.36}, "top_layer's_d_band_centre_from_the_Fermi_level_eV": {"PBEsol": {"Ir": -2.26}}, "largest_Hirshfeld_moment_of_an_atom_muB": {"PBEsol": 0.0, "r²SCAN+rVV10": 0.35, "RPBE": 0.0}}, "free_atom": {"moment_muB": {"PBEsol": 1.0, "r²SCAN+rVV10": 1.0, "RPBE": 1.0}}, "notes_on_the_results": {"doubts": ["For the lowest site, saddle of the hop, other site 1 and clean slab, the program warned in r²SCAN+rVV10 that it couldn't confirm the electronic state as the lowest.", "The clean slab is magnetic in r²SCAN+rVV10 (up to 0.35 μB on an atom), but not in PBEsol and RPBE. That magnetism may be an error of the functional, which its values then carry."]}, "run_times": ["r²SCAN+rVV10 relaxation of a bulk metal in the DFT code (1 atoms): 9 s on 8 vCPUs (AMD EPYC).", "r²SCAN+rVV10 relaxation of a clean slab (64 atoms): 2,018 s on 16 vCPUs (AMD EPYC).", "PBEsol relaxation of a bulk metal in the DFT code (1 atoms): 8 s on 8 vCPUs (AMD EPYC).", "PBEsol relaxation of a clean slab, 2 runs (64 atoms): 39 to 320 s each on 16 vCPUs (AMD EPYC).", "search for sites and paths on the learned potential PET-MAD-S v1.6.0 (65 atoms): 173 s on 8 vCPUs (Intel Xeon).", "PBEsol single points that steer the search in the DFT code, 2 runs (65 atoms): 33 to 121 s each on 16 vCPUs (AMD EPYC).", "search for sites and paths on the learned potential PET-OMAD-S v1.0.0, corrected to the DFT points so far, 2 runs (65 atoms): 112 to 131 s each on 8 vCPUs (AMD EPYC).", "PBEsol points that settle a minimum, and its search for lower states, in the DFT code, 2 runs (65 atoms): 497 to 576 s each on 16 vCPUs (AMD EPYC 9755, Intel Xeon).", "PBEsol points that settle a saddle, and its search for lower states, in the DFT code (65 atoms): 803 s on 16 vCPUs (Intel Xeon).", "PBEsol single point of a clean slab, with the search for lower states, in the DFT code (64 atoms): 293 s on 16 vCPUs (AMD EPYC).", "PBEsol states of a free atom in the DFT code (1 atoms): 11 s on 8 vCPUs (AMD EPYC).", "PBEsol single points for the adatom's vibrations in the DFT code, 2 runs (65 atoms): 129 to 147 s each on 16 vCPUs (AMD EPYC).", "r²SCAN+rVV10 single point of a clean slab, with the search for lower states, in the DFT code (64 atoms): 1,140 s on 16 vCPUs (AMD EPYC).", "r²SCAN+rVV10 states of a free atom in the DFT code (1 atoms): 40 s on 8 vCPUs (AMD EPYC).", "r²SCAN+rVV10 points that settle a minimum, and its search for lower states, in the DFT code, 2 runs (65 atoms): 1,732 to 3,076 s each on 16 vCPUs (Intel Xeon).", "r²SCAN+rVV10 points that settle a saddle, and its search for lower states, in the DFT code (65 atoms): 831 s on 16 vCPUs (AMD EPYC).", "RPBE relaxation of a bulk metal in the DFT code (1 atoms): 8 s on 8 vCPUs (AMD EPYC).", "RPBE relaxation of a clean slab, 2 runs (64 atoms): 64 to 472 s each on 16 vCPUs (AMD EPYC).", "RPBE single point of a clean slab, with the search for lower states, in the DFT code (64 atoms): 372 s on 16 vCPUs (AMD EPYC).", "RPBE states of a free atom in the DFT code (1 atoms): 11 s on 8 vCPUs (AMD EPYC).", "RPBE points that settle a minimum, and its search for lower states, in the DFT code, 2 runs (65 atoms): 347 to 714 s each on 16 vCPUs (AMD EPYC, Intel Xeon).", "RPBE points that settle a saddle, and its search for lower states, in the DFT code (65 atoms): 378 s on 16 vCPUs (AMD EPYC)."]}